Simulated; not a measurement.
{"formula": "Mg16AuZn12", "space_group": "Cm", "property": "plasma frequency and Fermi velocity", "method": {"name": "r²SCAN", "program": "The DFT code and BoltzTraP2 26.3.1", "known_error": "In our tests on 28 metals, its plasma frequencies missed the measured ones by 13% in the median and were mostly too high, most of all in the magnets Fe and FeSn, at 1.7 and 2.6 times the measured."}, "notes": ["BoltzTraP2 interpolated the bands from 6751 irreducible k-points. The sums over the Fermi surface are at 300 K, without spin–orbit coupling. The plasma frequency is Drude's, unscreened. All electrons are taken to have one mean free path λ, which isn't calculated. Correlations that make electrons heavier are left out."], "values": {"plasma_frequency_eV": 4.15, "rms_fermi_velocity_1e5_m_per_s": 6.16, "resistivity_times_mean_free_path_1e-16_ohm_m2": 19.3, "lowest_plasma_frequency_eV": 3.87, "highest_plasma_frequency_eV": 4.32, "resistivity_times_mean_free_path_along_best_axis_1e-16_ohm_m2": 18.3, "resistivity_times_mean_free_path_along_worst_axis_1e-16_ohm_m2": 21.1}, "structure": {"cell": {"a": 10.156, "b": 13.888, "c": 8.959, "beta": 124.48}, "sites": [["Mg", "2a", 0, 0, 0], ["Mg", "2a", 0.0553, 0, 0.6923], ["Mg", "2a", 0.3301, 0, 0.3456], ["Mg", "2a", 0.6072, 0, 0.3138], ["Mg", "4b", 0.0254, 0.2988, 0.3324], ["Mg", "4b", 0.0345, 0.3778, 0.9973], ["Mg", "4b", 0.2118, 0.189, 0.6912], ["Mg", "4b", 0.3231, 0.318, 0.0045], ["Mg", "4b", 0.3477, 0.3471, 0.4114], ["Mg", "4b", 0.4622, 0.1574, 0.6163], ["Au", "2a", 0.3288, 0, 0.6696], ["Zn", "2a", 0.6546, 0, 0.8313], ["Zn", "2a", 0.8117, 0, 0.1772], ["Zn", "4b", 0.0154, 0.1877, 0.8359], ["Zn", "4b", 0.0842, 0.0942, 0.3604], ["Zn", "4b", 0.1817, 0.19, 0.1955], ["Zn", "4b", 0.2498, 0.4032, 0.6514], ["Zn", "4b", 0.2841, 0.0938, 0.0317]], "relaxed_in": "r²SCAN", "starting_structure": "a calculated one from the Alexandria database"}, "ground_state": {"method": "r²SCAN", "program": "dft", "energy_above_hull_meV_per_atom": 46, "magnetic_order": "none"}, "notes_on_the_results": {"notes": ["The plasma frequency is 4.32 eV along b, 4.23 at 7° from a and 3.87 at 7° from the normal to the ab plane, with a root mean square of 4.15. On their own k-mesh, these sums have 0.31 states per eV and atom at the Fermi level.", "The resistivity times λ is 18.3 × 10⁻¹⁶ Ω m² along b, 18.6 at 7° from a and 21.1 at 7° from the normal to the ab plane, with a harmonic mean of 19.3."]}, "run_times": {"this_property": ["r²SCAN single point with band energies, 18 runs (29 atoms, 96 k-points): from 70 s (bands at 54 k-points) to 14 min (bands at 791 k-points) on 16 vCPUs, summing to 1.9 h.", "BoltzTraP2, band interpolation and Boltzmann transport, 5 runs (29 atoms): from 6 s (14 bands, 54 irreducible k-points) to 32 s (15 bands, 2,373 irreducible k-points) on 4 vCPUs (AMD EPYC), summing to 67 s.", "BoltzTraP2, band interpolation and Boltzmann transport (29 atoms, 15 bands, 6,751 irreducible k-points): 1.8 min on 32 vCPUs (Intel Xeon).", "Together these used 31 vCPU-hours."]}}